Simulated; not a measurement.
{"formula": "KCN4HO5", "space_group": "Cc", "property": "orbital make-up of the electronic states", "method": {"name": "r²SCAN, with Löwdin's projections of the states", "program": "our DFT code", "known_error": "In our tests on 61 crystals, our DFT code and VASP agreed within 0.05 eV on a centre and 1 point on a share nine times in ten, but another choice of orbitals often changes a share by 10 to 60% of itself, and typically moves a centre by 0.1 eV, or by 0.3 for an early metal's d and 0.7 for a metal's p."}, "notes": ["Our DFT code projects the states on free atoms' orbitals, made orthogonal by Löwdin's method, and our own script averages over energy, so counts and shares are approximate.", "A shell's centre is the mean energy of the middle 80% of its filled states, over all its element's atoms, and its marks are the means around their 10% and 90% points. Its count includes its share of the bonds, so a formally empty shell has one too.", "Energies are from the valence-band top, and states are counted down to −12 eV, or −17 for K 3p. A shell may have gaps between its marks, so its centre is a mean and needn't be a level. Weight in a distant band can pull a mark far out, and the centre too.", "The shares of the highest filled and the lowest empty state are means over any states that are degenerate with them. Those within 0.3 eV can differ, since a flatter band nearby can outweigh that state.", "The rest of the states lies in shells that aren't named, such as most elements' outer s, or in no orbital, as between the atoms. Most metals' empty p shells aren't projected on, so their neighbours' counts and shares take in part of that weight.", "The remaining notes are on the crystal's structure and ground state.", "The gap in r²SCAN is typically 20 to 30% too narrow, by our tests."], "caution": "Some of these results are doubtful; see the notes after them.", "structure": {"cell": {"a": 13.705, "b": 6.079, "c": 9.64, "beta": 133.41}, "sites": [["K", "4a", 0, 0.0496, 0], ["C", "4a", 0.2174, 0.2149, 0.9325], ["N", "4a", 0.1828, 0.4701, 0.2699], ["N", "4a", 0.2685, 0.3968, 0.919], ["N", "4a", 0.3263, 0.1106, 0.6434], ["N", "4a", 0.3312, 0.0913, 0.0862], ["H", "4a", 0.4238, 0.124, 0.136], ["O", "4a", 0.0635, 0.4861, 0.6292], ["O", "4a", 0.1021, 0.1576, 0.843], ["O", "4a", 0.2231, 0.1712, 0.599], ["O", "4a", 0.2334, 0.2933, 0.278], ["O", "4a", 0.4315, 0.2152, 0.7423]], "relaxed_in": "r²SCAN", "starting_structure": "a calculated one from the Materials Cloud three-dimensional crystals database, as copied in the data set Massive Atomic Diversity"}, "values": {"filled_shells": {"K 3p": {"electrons_per_atom": 6.0, "centre_eV": -10.83, "lower_mark_eV": -10.9, "upper_mark_eV": -10.6}, "C 2p": {"electrons_per_atom": 1.7, "centre_eV": -6.23, "lower_mark_eV": -10.0, "upper_mark_eV": -4.2}, "N 2p": {"electrons_per_atom": 2.6, "centre_eV": -5.16, "lower_mark_eV": -8.9, "upper_mark_eV": -0.4}, "H 1s": {"electrons_per_atom": 0.5, "centre_eV": -8.56, "lower_mark_eV": -10.2, "upper_mark_eV": -4.7}, "O 2p": {"electrons_per_atom": 4.5, "centre_eV": -2.82, "lower_mark_eV": -7.7, "upper_mark_eV": -0.3}}, "shares_within_0.3_eV_of_the_valence_band_top_percent": {"O 2p": 77, "N 2p": 20, "the rest": 3}, "shares_within_0.3_eV_of_the_conduction_band_bottom_percent": {"O 2p": 53, "N 2p": 34, "C 2p": 9, "the rest": 3}, "shares_of_the_highest_filled_state_percent": {"O 2p": 63, "N 2p": 33, "C 2p": 1, "the rest": 4}, "shares_of_the_lowest_empty_state_percent": {"O 2p": 53, "N 2p": 34, "C 2p": 10, "the rest": 4}}, "ground_state": {"method": "r²SCAN", "program": "our DFT code", "energy_above_hull_meV_per_atom": 408, "magnetic_order": "none"}, "notes_on_the_results": {"notes": ["What a shell has below the lowest energy that is counted, as in the 2s bands of N, O and F, is left out, so its count can be short. That limit may run through a band here, so the marks and centres of H 1s may depend on it.", "The highest energy at which K 3p holds most of the states is −10.75 eV, and the next band begins 0.45 eV above that."]}, "run_times": {"this_property": ["Our DFT code, r²SCAN single point with density of states (24 atoms, 5×5×5 k-mesh, 11×11×11 k-mesh for the density of states): 1.8 min on 16 vCPUs (AMD EPYC)."]}}